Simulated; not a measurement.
{"reaction": "SnH2Et2 → SnH2Et + Et", "what": "Loss of Et from diethyldihydridotin as a radical, in the gas", "ligands": {"Et": "ethyl"}, "about": "Each species is calculated as one uncharged molecule in vacuum, in its lowest form found, whatever its form in a real solid, liquid or vapour. Molecules are chosen to fill series, and some have never been made.", "series": ["Loss of Et from MH2Et2 as a radical, in the gas", "Loss of X from SnH2X2 as a radical, in the gas", "Loss of Et from SnEtₙH₄₋ₙ as a radical, in the gas"], "method": {"program": "The DFT code, in Gaussian basis sets, with all electrons and scalar relativity (X2C).", "structures": "Shapes, conformers and spins were searched with the learned potential OrbMol-v2. The lowest few of each spin were then relaxed in PBE0-D3(BJ), which also gave the harmonic vibrations. That used x2c-TZVPPall on C and H, and the energies' basis on other atoms.", "energies": "Single points on those structures, each with a search for lower electronic states, in x2c-TZVPPall (quadruple zeta from K on) with added diffuse functions, and with no counterpoise correction. Open shells are unrestricted, and so is a singlet where that lowers it. Each species has the spin that is lowest in ωB97M-V, which is the main method. ωB97M(2) is a double hybrid.", "CCSD(T)": "On restricted Hartree–Fock orbitals, in x2c-TZVPPall, plus MP2's change on going to x2c-QZVPPall with added diffuse functions. Hf to Hg instead have cc-pwCVTZ-PP and cc-pwCVQZ-PP, with core potentials. The valence is correlated, with any shells just under it, and the rest is frozen. It isn't extrapolated to a complete basis.", "thermal_terms": "An ideal gas at 1 bar, of rigid rotors with PBE0-D3(BJ)'s unscaled harmonic vibrations. The entropy of modes under about 100 cm⁻¹ is damped by Grimme's formula. Only one conformer counts, so entropies and free energies of floppy molecules are rough. All the methods share these terms, and the spin–orbit shift.", "charges_and_bond_orders": "Intrinsic charges and spin populations come from the DFT code's own form of intrinsic atomic orbitals, and bond orders are Wiberg–Mayer indices in similar orbitals.", "spin_orbit_coupling": "Its shift is that of self-consistent two-component PBE0, in a triple-zeta basis with spin–orbit core potentials on heavy atoms. A light degenerate radical has its first-order lowering instead, and a free F, Cl or Br atom has its hydride's shift plus that lowering (an atom's from the DFT code's built-in PBE atom)."}, "check_against_measurements": "On 36 measured main-group bond enthalpies (nearly all to H, halogens or alkyls, and none of them to Ga or In), ωB97M-V is off by a mean of 10 kJ/mol (3.1%), and passes the marks that were set beforehand. Its changes between like molecules are 18% off, and 40 of the 40 clear ones have the right sign. The other methods' mean errors are PBE0-D3(BJ) 4.7% on 39, r²SCAN-D4 5.4% on 39, ωB97M(2) 3.3%, CCSD(T) 3.3% on 38. Cases that the two ωB97M functionals were probably fitted to don't count for those.", "check_of_the_search": "Of 139 random reactions that were searched again, with 2.5 times the effort and other random starts, 0 of 263 species and 2 of 32 saddles came out over 4 kJ/mol lower. The largest fall in a barrier was 41 kJ/mol (13%). The reaction enthalpies moved by a mean of 0.1 kJ/mol (0.04%). That leaves out 1 whose repeat hadn't ended.", "products_less_reactants": {"enthalpy_at_298_K_kJ_per_mol": {"ωB97M-V": 269.6, "PBE0-D3(BJ)": 259.1, "r²SCAN-D4": 240.5, "ωB97M(2)": 276.4, "CCSD(T)": 273.9}, "agreement": "The 5 values agree on its sign. They span 36 kJ/mol, or 13% of ωB97M-V's.", "its_parts_kJ_per_mol": {"ωB97M-V electronic energy": 284.6, "spin–orbit shift": -0.3, "PBE0-D3(BJ) zero-point energy": -18.8, "heating to 298 K": 4.1}, "PBE0-D3(BJ)_entropy_at_298_K_J_per_mol_K": 193, "ωB97M-V_Gibbs_energy_at_1_bar_kJ_per_mol": {"298 K": 212, "500 K": 172, "700 K": 132}, "D3(BJ)_dispersion's_part_of_PBE0's_value_kJ_per_mol": 10.5}, "the_broken_bond_in_PBE0-D3(BJ)": {"ligand": "Et", "distances_Å": {"Sn–C": 2.156}, "bond_order": 0.89, "relaxed_force_constant_N_per_m": 205, "ligand's_intrinsic_charge_e": -0.25, "ligand's_Bader_charge_e": -0.36, "electronic_energy_to_part_the_unrelaxed_fragments_kJ_per_mol": 307, "their_relaxation_afterwards_kJ_per_mol": {"the rest": -1, "the ligand": -32}}, "ceilings_on_the_rate": {"method": "A rough ceiling, as no path was searched: the equilibrium constant, times the rate at which the two products would rejoin if every collision of hard spheres 5 Å across did so, and at most kT/h. A barrier to rejoining, a change of spin or the need to line up makes the real rate lower, perhaps by powers of ten. It's the forward rate alone, in the high-pressure limit, so a small molecule at a reactor's pressure can be far slower, and a surface far faster. The rates aren't checked against measurements, and an error of 10 kJ/mol changes one 8-fold at 300 °C. The methods share their entropies, whose error can be tenfold too, and isn't in the spread.", "200 °C": {"log10_of_the_rate_per_s": {"ωB97M-V": -9.7, "PBE0-D3(BJ)": -8.5, "r²SCAN-D4": -6.4, "ωB97M(2)": -10.4, "CCSD(T)": -10.1}, "spread_across_methods_in_powers_of_ten": 4.0, "in_ωB97M-V": {"set_by": "the products' parting", "ΔH_kJ_per_mol": 269, "log10_of_the_prefactor_of_exp(−ΔH/RT)_per_s": 20.1}}, "300 °C": {"log10_of_the_rate_per_s": {"ωB97M-V": -4.5, "PBE0-D3(BJ)": -3.5, "r²SCAN-D4": -1.8, "ωB97M(2)": -5.1, "CCSD(T)": -4.9}, "spread_across_methods_in_powers_of_ten": 3.3, "in_ωB97M-V": {"set_by": "the products' parting", "ΔH_kJ_per_mol": 269, "log10_of_the_prefactor_of_exp(−ΔH/RT)_per_s": 20.0}}, "400 °C": {"log10_of_the_rate_per_s": {"ωB97M-V": -0.8, "PBE0-D3(BJ)": 0.0, "r²SCAN-D4": 1.4, "ωB97M(2)": -1.4, "CCSD(T)": -1.2}, "spread_across_methods_in_powers_of_ten": 2.8, "in_ωB97M-V": {"set_by": "the products' parting", "ΔH_kJ_per_mol": 268, "log10_of_the_prefactor_of_exp(−ΔH/RT)_per_s": 20.0}}}, "species": [{"species": "SnH2Et2", "name": "diethyldihydridotin", "formula": "C4H12Sn", "spin": "singlet", "starts_relaxed": {"by the learned potential": 32, "by DFT, until clearly higher": 3}, "in_PBE0-D3(BJ)": {"bonds_to_the_centre": [{"ligand": "H", "count": 2, "distances_Å": {"Sn–H": 1.719}, "bond_order": 0.93, "relaxed_force_constant_N_per_m": 210, "ligand's_intrinsic_charge_e": -0.16}, {"ligand": "Et", "count": 2, "distances_Å": {"Sn–C": 2.156}, "bond_order": 0.89, "relaxed_force_constant_N_per_m": 205, "ligand's_intrinsic_charge_e": -0.25}], "angles_degrees": {"C–Sn–C": [108], "C–Sn–H": [110], "H–Sn–H": [109]}, "centre's_charge_e": {"intrinsic": 0.82, "Bader": 1.46}, "dipole_moment_D": 0.89, "highest_filled_level_eV": -7.36, "orbital_gap_eV": 7.13, "zero_point_energy_kJ_per_mol": 376.2, "entropy_at_298_K_J_per_mol_K": 389, "strongest_harmonic_infrared_bands_[cm⁻¹,km/mol]": [[564, 125], [688, 128], [711, 80], [1899, 401], [3033, 77]], "atoms_Å": "Sn 0.000 0.000 0.000; H -1.367 0.032 -1.042; H -0.331 0.969 1.380; C 1.714 -2.124 1.423; C 0.426 -2.021 0.619; H 1.927 -3.156 1.715; H 2.575 -1.765 0.855; H 1.665 -1.532 2.341; H -0.427 -2.387 1.193; H 0.480 -2.632 -0.285; C 2.168 -0.174 -2.177; C 1.729 0.747 -1.048; H 1.385 -0.289 -2.931; H 2.411 -1.175 -1.811; H 3.056 0.207 -2.688; H 2.527 0.869 -0.312; H 1.494 1.745 -1.423"}}, {"species": "SnH2Et", "name": "ethyldihydridotin", "formula": "C2H7Sn", "spin": "doublet", "⟨S²⟩_in_ωB97M-V": 0.751, "starts_relaxed": {"by the learned potential": 24, "by DFT, until clearly higher": 3}, "in_PBE0-D3(BJ)": {"bonds_to_the_centre": [{"ligand": "H", "count": 2, "distances_Å": {"Sn–H": 1.728}, "bond_order": 0.95, "relaxed_force_constant_N_per_m": 199, "ligand's_intrinsic_charge_e": -0.14}, {"ligand": "Et", "count": 1, "distances_Å": {"Sn–C": 2.169}, "bond_order": 0.92, "relaxed_force_constant_N_per_m": 187, "ligand's_intrinsic_charge_e": -0.22}], "angles_degrees": {"C–Sn–H": [109], "H–Sn–H": [108]}, "centre's_charge_e": {"intrinsic": 0.5, "Bader": 1.03}, "centre's_intrinsic_spin_population": 0.88, "dipole_moment_D": 1.09, "highest_filled_level_eV": -5.74, "orbital_gap_eV": 2.98, "zero_point_energy_kJ_per_mol": 201.6, "entropy_at_298_K_J_per_mol_K": 327, "strongest_harmonic_infrared_bands_[cm⁻¹,km/mol]": [[458, 38], [555, 44], [692, 115], [1837, 145], [1861, 254]], "atoms_Å": "Sn 0.000 0.000 0.000; H 0.539 1.543 0.559; H 0.438 -0.132 -1.666; C 2.537 -1.451 0.947; C 1.028 -1.548 1.119; H 2.832 -1.562 -0.099; H 2.924 -0.491 1.296; H 3.050 -2.234 1.514; H 0.647 -2.509 0.773; H 0.737 -1.439 2.165"}}, {"species": "Et", "name": "ethyl radical", "formula": "C2H5", "smiles": "[CH2]C", "spin": "doublet", "⟨S²⟩_in_ωB97M-V": 0.753}], "run_times": ["search over shapes, conformers and spins, with the learned potential OrbMol-v2, 3 runs (7 to 17 atoms): 14 to 125 s each on 4 vCPUs (AMD EPYC, Intel Xeon).", "PBE0-D3(BJ) relaxations and vibrations, in the DFT code (17 atoms): 228 s on 8 vCPUs (AMD EPYC).", "single points in four functionals, with PBE0's charges and bond orders, in the DFT code (17 atoms): 119 s on 8 vCPUs (AMD EPYC).", "PBE0-D3(BJ) relaxations and vibrations, in the DFT code, 2 runs (7 to 10 atoms): 20 to 169 s each on 4 vCPUs (AMD EPYC).", "single points in four functionals, with PBE0's charges and bond orders, in the DFT code, 2 runs (7 to 10 atoms): 19 to 64 s each on 4 vCPUs (AMD EPYC).", "PBE0 single points without and with spin–orbit coupling, in the DFT code, 3 runs (7 to 17 atoms): 6 to 31 s each on 4 vCPUs (AMD EPYC).", "CCSD(T) in a triple-zeta basis, and MP2 in a quadruple-zeta one, in the DFT code (17 atoms): 112 s on 16 vCPUs (AMD EPYC).", "CCSD(T) in a triple-zeta basis, and MP2 in a quadruple-zeta one, in the DFT code (10 atoms): 122 s on 8 vCPUs (AMD EPYC).", "CCSD(T) in a triple-zeta basis, and MP2 in a quadruple-zeta one, in the DFT code (7 atoms): 9 s on 4 vCPUs (AMD EPYC).", "PBE0-D3(BJ) single points of the two unrelaxed fragments, in the DFT code (10 atoms): 8 s on 4 vCPUs (AMD EPYC)."]}